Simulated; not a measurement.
{"material": "amorphous In₈₁Sn₁₁Zn₈ oxide", "nominal_atomic_percent": {"In": 32.21, "O": 60.24, "Sn": 4.37, "Zn": 3.18}, "how_its_cells_were_made": "The learned potential PET-MAD-S 1.6 cooled 6 melts of about 99 atoms (starting temperature 3200 to 3400 K) at 70 to 640 K/ps, with its pressure corrected to DFT's, to 45% of their starting temperature, and then to 300 K in a few ps. VASP, in r²SCAN+rVV10 without spin, then relaxed each glass's atoms and volume at 0 K. Springs kept the hot anions from pairing. So fast a quench leaves more disorder than a real glass has, and the composition may really crystallise or unmix.", "cell": "Number 3 of 6. One cell's values scatter about the glass's.", "atoms_in_the_cell": {"In": 32, "O": 59, "Sn": 4, "Zn": 3}, "structure": {"method": "A learned potential's quench, last relaxed in r²SCAN+rVV10 by our DFT code.", "cubic_cell_side_angstrom": 10.982, "positions_angstrom": {"In": [[1.5, 3.33, 6.87], [3.0, 8.59, 10.5], [3.57, 2.97, 9.89], [8.44, 9.73, 4.1], [5.95, 7.97, 1.61], [9.14, 0.92, 9.57], [7.26, 0.1, 7.11], [3.83, 0.59, 7.03], [4.21, 4.06, 4.76], [6.0, 10.98, 10.13], [0.81, 9.5, 2.8], [1.14, 3.63, 2.96], [3.15, 7.0, 2.6], [1.26, 9.36, 5.97], [9.04, 9.3, 0.92], [4.91, 9.79, 4.77], [1.16, 6.21, 4.78], [5.88, 8.41, 7.88], [6.82, 1.54, 3.93], [10.3, 1.23, 5.14], [3.78, 6.21, 7.52], [10.97, 3.52, 10.53], [9.02, 7.49, 6.43], [8.51, 6.23, 9.95], [6.89, 2.96, 10.65], [5.79, 6.82, 4.95], [9.15, 1.76, 1.92], [1.14, 0.4, 8.52], [0.47, 6.22, 8.36], [9.18, 4.45, 4.83], [0.46, 6.9, 0.71], [5.3, 6.05, 10.24]], "O": [[8.3, 0.46, 5.4], [1.95, 8.35, 1.42], [9.35, 6.1, 8.01], [2.13, 2.74, 0.3], [2.08, 10.56, 10.38], [0.44, 4.2, 4.99], [2.37, 10.03, 7.57], [10.01, 6.6, 4.76], [9.15, 2.51, 3.93], [4.51, 8.71, 3.02], [10.59, 10.05, 4.58], [5.16, 1.82, 10.56], [3.38, 5.94, 4.4], [7.97, 0.17, 2.69], [1.71, 8.19, 4.3], [7.28, 1.34, 8.76], [7.97, 10.57, 10.72], [10.96, 8.11, 7.17], [7.15, 2.58, 1.89], [7.61, 6.1, 5.72], [10.61, 10.82, 1.44], [2.98, 10.66, 5.13], [2.38, 0.11, 2.24], [10.2, 5.39, 10.94], [4.16, 7.01, 0.77], [1.52, 7.12, 9.89], [6.81, 8.81, 5.03], [0.03, 2.62, 1.54], [1.9, 5.71, 6.8], [10.11, 10.71, 8.2], [0.16, 1.46, 10.02], [7.95, 9.02, 7.58], [8.28, 3.53, 6.46], [6.51, 6.52, 8.33], [2.79, 1.88, 8.3], [8.52, 5.09, 2.87], [10.35, 8.06, 2.1], [5.81, 6.21, 2.99], [5.62, 0.58, 5.84], [3.23, 2.47, 5.74], [9.72, 8.04, 10.34], [1.28, 5.71, 2.48], [5.21, 5.06, 6.39], [7.45, 4.42, 9.29], [6.12, 3.53, 4.15], [4.12, 4.76, 9.08], [4.96, 9.63, 0.35], [4.58, 7.97, 6.23], [5.37, 10.4, 8.21], [3.2, 3.15, 3.1], [5.83, 4.53, 0.64], [0.45, 1.57, 6.8], [4.22, 7.65, 9.03], [0.98, 1.64, 3.9], [7.85, 8.4, 2.47], [8.93, 2.54, 10.87], [0.75, 4.14, 8.68], [6.97, 7.16, 10.98], [4.86, 0.62, 3.32]], "Sn": [[7.16, 4.87, 7.34], [1.26, 0.92, 0.7], [6.67, 4.47, 2.44], [2.94, 1.32, 3.92]], "Zn": [[9.09, 6.89, 2.97], [9.8, 8.95, 8.7], [4.2, 10.45, 1.87]]}}, "density": {"method": "The volume that VASP's r²SCAN+rVV10 gave after the learned potential's quench.", "known_error": "It was 4% from the measured density (root mean square) in 45 oxide glasses and dense films.", "g_per_cm3": 6.63}, "thermal_conductivity": {"method": "Calculated by the harmonic theory of Allen and Feldman, in r²SCAN+rVV10 without spin, by our plane-wave PAW DFT code. That relaxed the cell's atoms again at its volume, to 0.003 eV/Å, and found its force constants by perturbation theory, at 500 eV and Γ. They were interpolated to 4×4×4 wavevectors, with the long-ranged forces of the Born charges. A mode's diffusivity sums its couplings to the others by the heat flux, and we gave that sum's delta function a Gaussian's standard deviation of 1 meV, which is four spacings of the lower half of the modes. The modes have Bose–Einstein statistics, and the structure is frozen at every temperature. Anharmonicity, the long free paths of sound waves, any electrons' heat and a film's interfaces are left out.", "known_error": "It usually reads low, and it failed its check on films. For about 55 bulk oxide glasses at room temperature, it gave a median 0.8 of the measured value, and 0.65 to 1.1 for eight in ten. About a quarter of those were measured as diffusivities, which we multiplied by our own heat capacities. For 19 oxide and nitride films the median was 0.8 too, but that range was 0.5 to 1.6, and it predicted the changes between one laboratory's films no better than assuming none. In–Zn and In–Ga–Zn oxides read 0.45 to 0.75, and no oxide of Hf or Zr could be checked. Other temperatures are nearly unchecked, and the cold values can be much lower still, as Si₃N₄'s was at 100 K.", "at_300_k_w_per_m_k": 0.736, "along_x_y_and_z_at_300_k_w_per_m_k": [0.716, 0.744, 0.749], "by_temperature_w_per_m_k": {"100 K": 0.427, "150 K": 0.553, "200 K": 0.638, "250 K": 0.697, "300 K": 0.736, "400 K": 0.784, "500 K": 0.81, "600 K": 0.825}}, "dielectric_response": {"method": "Perturbation theory in r²SCAN+rVV10 by our DFT code, on a shifted 2×2×2 mesh, with the ions' part from the harmonic modes at Γ. One soft mode can dominate that part in a cell.", "known_error": "These weren't themselves checked against measurements. In 356 oxide cells both constants were a median 2% above those of a method in VASP, whose static constant erred by about 25% against measured oxides. That one was 1.6 to 1.8 times too high for five of nine films with much La or Zr, and only 0.4 to 0.6 of the four highest measured constants, those of Nb₂O₅, SrTa₂O₆, LaLuO₃ and a bismuth borate.", "electronic_dielectric_constant": 4.48, "static_dielectric_constant": 14.5, "mean_born_charges_e": {"In": 3.25, "O": -2.13, "Sn": 3.87, "Zn": 2.04}}, "notes_on_the_results": {"remarks": ["3 of the 6 melts showed Bragg peaks at first, and ended amorphous only when cooled again, faster."]}, "run_times": ["r²SCAN+rVV10 relaxation, perturbation theory with a field and Allen–Feldman sums in our DFT code (98 atoms): 630 s on 16 vCPUs (AMD EPYC)."]}